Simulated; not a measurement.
{"formula": "K3PaV2O8", "space_group": "C2/m", "property": "orbital make-up of the electronic states", "method": {"name": "r²SCAN, with Löwdin's projections of the states", "program": "our DFT code", "known_error": "In our tests on 61 crystals, our DFT code and VASP agreed within 0.05 eV on a centre and 1 point on a share nine times in ten, but another choice of orbitals often changes a share by 10 to 60% of itself, and typically moves a centre by 0.1 eV, or by 0.3 for an early metal's d and 0.7 for a metal's p."}, "notes": ["Our DFT code projects the states on free atoms' orbitals, made orthogonal by Löwdin's method, and our own script averages over energy, so counts and shares are approximate.", "A shell's centre is the mean energy of the middle 80% of its filled states, over all its element's atoms, and its marks are the means around their 10% and 90% points. Its count includes its share of the bonds, so a formally empty shell has one too.", "What a shell has below the lowest energy that is counted, as in the 2s bands of N, O and F, is left out, so its count can be short.", "Energies are from the valence-band top, and states are counted down to −12 eV, or −17 for K 3p. A shell may have gaps between its marks, so its centre is a mean and needn't be a level. Weight in a distant band can pull a mark far out, and the centre too.", "In reality the 5f states of Pa are much changed by spin–orbit coupling and by correlation, which are left out, so their figures are only a rough guide.", "The shares of the highest filled and the lowest empty state are means over any states that are degenerate with them. Those within 0.3 eV can differ, since a flatter band nearby can outweigh that state.", "The rest of the states lies in shells that aren't named, such as most elements' outer s, or in no orbital, as between the atoms. Most metals' empty p shells aren't projected on, so their neighbours' counts and shares take in part of that weight.", "The d shell of Pa is wide enough to take in part of the neighbours' states, so its weight in the filled states can be too high.", "The remaining notes are on the crystal's structure and ground state.", "Few compounds of Pa have been made, so a missing competing phase is likelier than usual.", "r²SCAN can choose the wrong magnetic order, or give one to a crystal that really has none."], "caution": "The crystal's structure or ground state is in some doubt; see the notes after the results.", "values": {"filled_shells": {"K 3p": {"electrons_per_atom": 6.0, "centre_eV": -14.59, "lower_mark_eV": -14.8, "upper_mark_eV": -14.4}, "Pa 6d": {"electrons_per_atom": 1.6, "centre_eV": -5.75, "lower_mark_eV": -6.7, "upper_mark_eV": -3.9}, "Pa 5f": {"electrons_per_atom": 1.5, "centre_eV": -4.55, "lower_mark_eV": -5.5, "upper_mark_eV": -1.4}, "V 3d": {"electrons_per_atom": 3.1, "centre_eV": -4.43, "lower_mark_eV": -6.2, "upper_mark_eV": -0.1}, "O 2p": {"electrons_per_atom": 4.8, "centre_eV": -4.72, "lower_mark_eV": -6.2, "upper_mark_eV": -3.5}}, "shares_within_0.3_eV_of_the_valence_band_top_percent": {"V 3d": 67, "O 2p": 18, "Pa 5f": 9, "Pa 6d": 3, "the rest": 3}, "shares_within_0.3_eV_of_the_conduction_band_bottom_percent": {"V 3d": 56, "Pa 5f": 26, "O 2p": 12, "Pa 6d": 3, "the rest": 3}, "shares_of_the_highest_filled_state_percent": {"V 3d": 67, "O 2p": 22, "Pa 5f": 5, "Pa 6d": 3, "the rest": 3}, "shares_of_the_lowest_empty_state_percent": {"V 3d": 54, "Pa 5f": 34, "O 2p": 8, "the rest": 4}}, "structure": {"cell": {"a": 10.246, "b": 5.979, "c": 7.589, "beta": 92.61}, "sites": [["K", "2a", 0, 0, 0], ["K", "4i", 0.324, 0, 0.3208], ["Pa", "2c", 0, 0, 0.5], ["V", "4i", 0.3443, 0, 0.7695], ["O", "4i", 0.1797, 0, 0.6549], ["O", "4i", 0.3253, 0, 0.984], ["O", "8j", 0.077, 0.2551, 0.323]], "relaxed_in": "r²SCAN", "starting_structure": "a calculated one from the Alexandria database"}, "ground_state": {"method": "r²SCAN", "program": "our DFT code", "energy_above_hull_meV_per_atom": 76, "magnetic_order": "antiferromagnetic", "kind_of_order_is_decided_in_this_method": false}, "notes_on_the_results": {"notes": ["The highest energy at which K 3p holds most of the states is −14.41 eV, and the next band begins 7.70 eV above that.", "The remaining notes are on the crystal's structure and ground state.", "The crystal's relaxation began in space group P-3m1 with 14 atoms in the primitive cell, and didn't keep that symmetry.", "The magnetic order is undecided, since the lowest states are too close to rank with confidence.", "Without a U, the gap in r²SCAN of a compound with moments on an open d shell can be several times too narrow."]}, "run_times": {"this_property": ["Our DFT code, r²SCAN single point with density of states (28 atoms, 6×6×6 k-mesh, 11×11×11 k-mesh for the density of states, spin-polarised): 11 min on 16 vCPUs (Intel Xeon)."]}}